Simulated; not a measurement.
{"material": "P-6m2 WC(10-10) on Fm-3m TaC(100)", "family": "joints between two conductors", "design": {"substrate": "TaC", "film": "WC", "fit": 1}, "method": "One abrupt interface between two stoichiometric slabs in vacuum, at 0 K, with the film strained to the substrate. Indices are on the axes of each space group's standard setting. Each crystal was relaxed beforehand in r²SCAN+rVV10 in VASP. The learned potential PET-MAD ranked its faces and endings, and with D3 chose the arrangement, and but for magnetic metals and some other magnets set the film's thinning and inner displacements and each slab's far face, which DFT holds as they are. r²SCAN+rVV10 in our DFT code (PAW, 480 eV, dipole correction) relaxed up to 6 Å on each side of the interface, and the same atoms of each slab alone, for up to three pairs of endings. The values are those of the pair with the highest work of separation less the cost of its two cuts, which is the potential's less what the bare slabs gain in DFT.", "check_against_measurements": {"summary": "The works were compared with published values for 30 pairs. The 6 pairs of solid elements, whose values rest on estimated surface energies, were 0.27 J/m² off (root mean square), but the 24 of a metal on a carbide, nitride or boride, mostly measured as liquid drops and then raised by 28% (the median by which the solid metals' calculated surface energies exceed their liquids' measured surface tensions), were 1.3 J/m² too high on average, and their differences hardly beat predicting none (1.15 against 1.26 J/m²). The work functions of 41 faces, nearly all of elements, were 0.31 eV off, and 0.11 eV too low on average. Works between other compounds, and the distance, are unchecked. About a fifth of the library was added after this comparison: most of its magnets, ordered alloys and semimetals, every crystal of over 24 atoms, and those with Pr, Nd or a noble gas.", "properties": {"work of separation": {"bar": "missed, with an error in a change of 1.18 J/m², against a bar of 0.45 and 1.44 for predicting no change", "least_change_taken_as_resolved": "1.45 J/m²"}, "contact potential": {"bar": "missed, with an error in a change of 0.41 eV, against a bar of 0.30 and 0.82 for predicting no change", "least_change_taken_as_resolved": "0.45 eV"}}}, "warnings": ["Nothing tests how far the two crystals would react in time, or whether this interface could be grown. Other faces, endings or oxygen contents can give very different values."], "substrate": {"formula": "TaC", "space_group": "Fm-3m", "lattice_lengths_A": [4.455, 4.455, 4.455], "face": "(100)", "cells_in_the_ending": 1, "outer_planes_before_relaxing": "TaC, TaC at 2.2 Å", "on_the_relaxed_bare_face": "each element's outermost atom lies at a depth of 0.0 Å for C and 0.2 Å for Ta", "bare_work_function_eV": 3.68}, "film": {"formula": "WC", "space_group": "P-6m2", "lattice_lengths_A": [2.905, 2.905, 2.833], "face": "(10-10)", "cells_in_the_ending": 1, "outer_planes_before_relaxing": "C, W at 0.8 Å, C at 2.5 Å", "on_the_relaxed_bare_face": "each element's outermost atom lies at a depth of 0.0 Å for C and 0.6 Å for W", "note": "The lattice lengths are the unstrained crystal's, and the bare levels the strained film's.", "bare_work_function_eV": 5.54}, "fit": "5 cells of WC(10-10) on 4 of TaC(100), with [2-423] along [011], in 39.7 Å² and 98 atoms; the film is strained by −0.5% and −3.0% in the plane and +1.0% along its normal", "values": {"work_of_separation_J_per_m2": 2.45, "shortest_distance_across_A": 1.57, "contact_potential_eV": 1.86}, "standard_errors": {}, "definitions": {"work_of_separation_J_per_m2": "The energy to part the interface into two relaxed slabs, with the film still strained.", "shortest_distance_across_A": "The shortest distance between an atom of the substrate and one of the film.", "contact_potential_eV": "The film's work function less the substrate's, on the bare faces that join."}, "search": ["the learned potential PET-MAD, with D3's dispersion, relaxed 32 placings, and has a work of separation of 2.20 J/m² for this one", "TaC ends, before relaxing and in one cell of its face, in TaC, TaC at 2.2 Å", "WC ends, before relaxing and in one cell of its face, in C, W at 0.8 Å, C at 2.5 Å"], "other_endings": [], "bonding": "shortest distance across 1.57 Å (C–C, the film's atom first); contacts within 1.17 times their covalent radii and 0.7 Å of both atoms' shortest: C–C 2.5 per nm² at 1.57 Å, C–Ta 12.6 per nm² at 2.18–2.55 Å, W–Ta 5.0 per nm² at 2.88–2.96 Å", "structure": {"cell_A": [[6.301, 0.0, 0.0], [0.0, 6.301, 0.0], [0.0, 0.0, 38.4]], "symbols": "Ta C Ta C Ta C Ta C Ta C Ta C Ta C Ta C Ta C Ta C Ta C Ta C Ta C Ta C Ta C Ta C Ta C Ta C Ta C Ta C Ta C Ta C Ta C Ta C W C W C W C W C W C W C W C W C W C W C W C W C W C W C W C W C W C W C W C W C W C W C W C W C W C", "substrate_atoms": 48, "positions_from_the_learned_potential_A": [[1.58, 1.58, 7.33], [0.0, 3.15, 7.11], [0.0, 6.3, 9.47], [1.58, 1.58, 9.39], [1.58, 1.58, 11.64], [3.15, -0.0, 11.64], [0.0, 0.0, 13.87], [1.58, 1.58, 13.83], [1.58, 1.57, 16.01], [6.3, 0.0, 16.14], [0.11, 6.27, 18.34], [1.57, 1.6, 18.23], [1.58, 4.73, 7.33], [0.0, 0.0, 7.11], [0.0, 3.15, 9.47], [1.58, 4.73, 9.39], [1.58, 4.73, 11.64], [3.15, 3.15, 11.64], [6.29, 3.15, 13.87], [1.57, 4.72, 13.83], [1.57, 4.73, 16.01], [6.29, 3.14, 16.12], [6.24, 3.06, 18.42], [1.54, 4.67, 18.2], [4.73, 1.58, 7.33], [3.15, 3.15, 7.11], [3.15, 6.3, 9.47], [4.73, 1.58, 9.39], [4.73, 1.58, 11.64], [6.3, -0.0, 11.64], [3.15, 6.29, 13.86], [4.72, 1.57, 13.84], [4.7, 1.56, 16.03], [3.16, 6.28, 16.16], [3.09, 0.08, 18.49], [4.7, 1.58, 18.24], [4.73, 4.73, 7.33], [3.15, 0.0, 7.11], [3.15, 3.15, 9.47], [4.73, 4.73, 9.39], [4.73, 4.73, 11.64], [6.3, 3.15, 11.64], [3.15, 3.16, 13.86], [4.73, 4.73, 13.91], [4.75, 4.73, 16.17], [3.16, 3.17, 16.08], [3.06, 3.15, 18.3], [4.73, 4.75, 18.58], [4.7, 2.77, 31.29], [2.8, 3.4, 30.53], [3.44, 2.14, 28.82], [4.07, 4.03, 27.96], [4.7, 2.77, 26.27], [2.81, 3.4, 25.41], [3.44, 2.14, 23.73], [4.09, 4.02, 22.86], [4.7, 2.76, 21.17], [2.82, 3.4, 20.46], [2.17, 1.51, 31.29], [0.28, 2.14, 30.53], [0.92, 0.88, 28.82], [1.55, 2.77, 27.96], [2.18, 1.51, 26.27], [0.29, 2.14, 25.41], [0.91, 0.88, 23.73], [1.54, 2.79, 22.87], [2.2, 1.53, 21.19], [0.26, 2.15, 20.44], [5.96, 0.25, 31.29], [4.06, 0.88, 30.53], [4.7, 5.92, 28.82], [5.33, 1.51, 27.96], [5.96, 0.25, 26.27], [4.07, 0.88, 25.41], [4.7, 5.92, 23.73], [5.32, 1.51, 22.86], [5.97, 0.25, 21.18], [4.06, 0.82, 20.45], [3.44, 5.29, 31.29], [1.54, 5.92, 30.53], [2.18, 4.66, 28.82], [2.81, 0.25, 27.96], [3.44, 5.29, 26.27], [1.55, 5.92, 25.41], [2.18, 4.66, 23.73], [2.81, 0.25, 22.87], [3.43, 5.29, 21.2], [1.57, 5.97, 20.36], [0.91, 4.03, 31.29], [5.32, 4.66, 30.53], [5.96, 3.4, 28.82], [0.29, 5.29, 27.96], [0.92, 4.03, 26.27], [5.33, 4.66, 25.41], [5.96, 3.41, 23.72], [0.29, 5.29, 22.85], [0.92, 4.03, 21.15], [5.28, 4.71, 20.05]], "relaxed_positions_A": [[1.58, 1.58, 7.33], [0.0, 3.15, 7.11], [0.0, 6.3, 9.47], [1.58, 1.58, 9.39], [1.58, 1.58, 11.64], [3.15, 0.0, 11.64], [0.0, -0.0, 13.91], [1.57, 1.58, 13.84], [1.6, 1.55, 16.07], [6.29, 0.01, 16.13], [0.09, 6.29, 18.32], [1.59, 1.61, 18.27], [1.58, 4.73, 7.33], [0.0, 0.0, 7.11], [0.0, 3.15, 9.47], [1.58, 4.73, 9.39], [1.58, 4.73, 11.64], [3.15, 3.15, 11.64], [6.3, 3.13, 13.89], [1.58, 4.72, 13.85], [1.56, 4.72, 16.09], [6.3, 3.16, 16.11], [6.26, 3.08, 18.37], [1.53, 4.67, 18.24], [4.73, 1.58, 7.33], [3.15, 3.15, 7.11], [3.15, 6.3, 9.47], [4.73, 1.58, 9.39], [4.73, 1.58, 11.64], [6.3, 0.0, 11.64], [3.15, 6.31, 13.88], [4.73, 1.57, 13.86], [4.72, 1.58, 16.1], [3.16, 6.29, 16.15], [3.1, 0.09, 18.47], [4.72, 1.61, 18.25], [4.73, 4.73, 7.33], [3.15, 0.0, 7.11], [3.15, 3.15, 9.47], [4.73, 4.73, 9.39], [4.73, 4.73, 11.64], [6.3, 3.15, 11.64], [3.15, 3.16, 13.9], [4.73, 4.72, 13.9], [4.72, 4.75, 16.14], [3.15, 3.16, 16.08], [3.08, 3.18, 18.28], [4.72, 4.75, 18.69], [4.72, 2.72, 31.25], [2.83, 3.35, 30.48], [3.47, 2.09, 28.78], [4.1, 3.98, 27.91], [4.73, 2.72, 26.23], [2.84, 3.35, 25.37], [3.47, 2.09, 23.69], [4.11, 3.98, 22.83], [4.73, 2.71, 21.15], [2.85, 3.34, 20.45], [2.2, 1.46, 31.25], [0.31, 2.09, 30.48], [0.95, 0.83, 28.78], [1.58, 2.72, 27.91], [2.21, 1.46, 26.23], [0.32, 2.09, 25.37], [0.94, 0.83, 23.69], [1.57, 2.73, 22.84], [2.22, 1.47, 21.18], [0.29, 2.13, 20.43], [5.98, 0.2, 31.25], [4.09, 0.83, 30.48], [4.73, 5.87, 28.78], [5.36, 1.46, 27.91], [5.99, 0.2, 26.23], [4.1, 0.83, 25.37], [4.73, 5.87, 23.69], [5.35, 1.47, 22.84], [6.01, 0.21, 21.16], [4.08, 0.78, 20.43], [3.46, 5.24, 31.25], [1.57, 5.87, 30.48], [2.21, 4.61, 28.78], [2.84, 0.2, 27.91], [3.47, 5.24, 26.23], [1.58, 5.87, 25.37], [2.21, 4.61, 23.69], [2.84, 0.2, 22.84], [3.46, 5.24, 21.17], [1.61, 5.93, 20.34], [0.94, 3.98, 31.25], [5.35, 4.61, 30.48], [5.99, 3.35, 28.78], [0.32, 5.24, 27.91], [0.95, 3.98, 26.23], [5.36, 4.61, 25.37], [5.99, 3.35, 23.68], [0.32, 5.23, 22.81], [0.96, 3.98, 21.12], [5.35, 4.65, 20.12]], "largest_force_eV_per_A": 0.04}, "run_times": ["structure search with the learned potential PET-MAD and D3 (98 atoms): 172 s on 16 vCPUs (AMD EPYC).", "r²SCAN+rVV10 relaxation of a slab in our DFT code, 3 runs (48 to 98 atoms): 38 to 374 s each on 16 vCPUs (AMD EPYC).", "r²SCAN+rVV10 single point of a slab in our DFT code, 3 runs (48 to 98 atoms): 40 to 181 s each on 16 vCPUs (AMD EPYC, Intel Xeon)."]}